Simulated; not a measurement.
{"material": "amorphous SiO₂/largely crystalline HfO₂ with an oxide layer of 50% Al and 50% Eu", "family": "dipole layers between amorphous silica and largely crystalline hafnia", "design": {"dopant": "Eu", "codopant": "Al", "share": 50}, "added_cations_1e14_per_cm2": {"Al": 3.63, "Eu": 3.63}, "method": "Learned potentials made this structure. NEP89 quenched the two films, and PET-MAD relaxed them, and then, with every mass set to 25 u, melted the middle of the stack at 5000 K, held it at 3200 K for 4.5 ps, cooled it to 1400 K in 9 ps and then to 100 K, and relaxed it. r²SCAN in VASP at 420 eV (PAW, Γ point, dipole correction) then relaxed it for up to 12 steps, towards 0.12 eV/Å. Atoms tagged 0 stayed where the potentials put them, and those tagged 2 moved as one body. A threshold shift is the vacuum step of a blank, which is the same stack with a layer of HfO₂, less this stack's. The learned potential is poor for open 4f shells, so it melted Y in place of Eu, and only the DFT relaxation tells the two apart. There Eu is trivalent, with its 4f electrons held in the core, so their levels are left out of the gap. Our DFT code has no PAW file of Eu, Gd or Yb with 4f in the core, so VASP calculated these cells. The undoped ones are our DFT code's.", "check_against_measurements": "This method missed its check: for six elements, differences between mean shifts were 0.32 V off, where 0.25 was allowed and predicting no change gives 0.44. That supports a large change's direction, and not its size. The other quantities are unchecked. Measured with Al alone, in other stacks: +40 mV for each 10¹⁴/cm² (Suarez-Segovia et al., IEEE Electron Device Letters), and +0.12 V for 0.56 nm of its oxide (Zheng et al., IEEE Transactions on Electron Devices, 2022). No measured shift was compared for Eu.", "limits": "There is no silicon channel, gate metal or fixed charge, and the layer was put at the interface by hand. The potentials have no explicit long-range electrostatics. PET-MAD's energies favour large dipoles more than r²SCAN's do, so it probably exaggerates differences between layers. The slab's free faces can set its gap. The melt's height is fixed by an assumed volume for each oxide, which the added thickness mostly repeats.", "note": "This is one small glass. Its step scatters from glass to glass by 0.6 to 1.2 V, depending on the layer, so only the mean of many is a prediction. A state's shares are of its weight inside VASP's PAW spheres, and another division would give other shares.", "zero_of_the_shifts": "The blank only adds HfO₂ to HfO₂, which should shift nothing, yet its vacuum step lies 0.26 ± 0.05 V from that of the stack with no layer, for an unknown cause. So the zero of these shifts is unsure by about that much, and those from the blank were mostly more negative than the measured ones. This layer's mean shift is negative from the blank and positive from the stack with no layer, so the calculation doesn't show which way it moves a threshold.", "threshold_shift_of_all_cells_V": {"mean": -0.202, "standard_error": 0.072, "cells": 128, "mean_from_the_stack_with_no_layer": 0.062}, "r2SCAN": {"vacuum_step_hafnia_less_silica_eV": -1.806, "slab_gap_eV": 3.95, "highest_filled_state_shares": {"Si": 0.0, "O": 0.94, "Hf": 0.02, "Eu": 0.04, "Al": 0.0}, "lowest_empty_state_shares": {"Si": 0.0, "O": 0.15, "Hf": 0.79, "Eu": 0.05, "Al": 0.0}, "threshold_shift_V": 0.298, "largest_force_left_eV_per_angstrom": 0.104, "dopants": {"Al": {"effective_coordination_number": 4.19, "oxygen_bond_angstrom": 1.799, "share_of_its_oxygens_on_Si": 0.27, "share_of_its_oxygens_on_Hf": 0.8}, "Eu": {"effective_coordination_number": 4.96, "oxygen_bond_angstrom": 2.284, "share_of_its_oxygens_on_Si": 0.35, "share_of_its_oxygens_on_Hf": 0.7}}, "Si_O_Si_bridges": 42, "oxygens_on_one_Si": 12, "O_O_bonds": 0}, "structure_from_the_learned_potentials": {"cell_angstrom": [10.5, 10.5, 29.0], "elements": "Si O O O O O O Si O Si O O Si O Si Si O O O O O O O Si O Si Si Si O Si O O Si O Si O O O Si Si O O O O O O Si Si O O O O O O Si Si O O O O O Si Si O O O O Si O Si O Si O Hf Hf O Hf Hf Hf O O Hf Hf O O Hf Hf O Hf O O O O O O O Hf O Hf Hf O O O Hf O O O O O O Hf O O Hf O O O Hf O O O Hf O O O Hf O Hf O O O O O O O Hf Hf O Hf Hf O O O O O O O Eu O O Eu Eu Al O O O Al O Eu Al O O Al O", "tags": "00010101010100010110011010101001110000010110100111100011001011001011111012222121222122121121212221111221221122111111122222211221112121211221211111111111111111111111", "positions_angstrom": [[4.192, 7.309, 6.28], [10.113, 2.678, 6.956], [5.676, 0.878, 5.158], [4.234, 2.606, 10.051], [7.445, 2.252, 6.663], [6.038, 0.738, 14.96], [2.158, 2.069, 6.434], [5.602, 8.41, 11.97], [2.629, 6.923, 6.052], [9.851, 4.999, 12.024], [1.363, 6.406, 8.381], [2.658, 4.825, 10.445], [7.486, 5.762, 8.614], [6.693, 7.176, 8.501], [5.198, 10.013, 5.977], [7.948, 0.382, 9.673], [8.448, 8.192, 6.413], [7.603, 5.435, 10.143], [8.248, 4.348, 12.146], [10.499, 6.681, 6.013], [5.989, 3.708, 5.29], [6.492, 9.538, 12.708], [4.022, 8.614, 12.394], [3.377, 1.341, 7.23], [3.596, 10.33, 16.694], [1.363, 6.176, 6.753], [1.181, 2.437, 12.543], [5.959, 2.256, 6.04], [9.32, 9.532, 13.293], [1.162, 3.162, 7.116], [6.44, 9.789, 6.998], [6.841, 2.948, 10.277], [1.534, 6.008, 9.98], [6.326, 0.602, 9.886], [8.837, 1.728, 7.261], [5.156, 6.067, 5.92], [8.263, 9.516, 8.816], [6.666, 4.734, 7.66], [5.213, 7.354, 9.118], [2.856, 7.503, 12.211], [4.788, 8.552, 5.374], [5.504, 1.744, 12.202], [4.752, 5.964, 9.783], [4.737, 2.256, 7.14], [8.782, 0.305, 11.043], [1.644, 3.34, 8.672], [6.424, 5.077, 6.066], [9.248, 0.492, 12.554], [8.074, 1.18, 13.443], [1.879, 2.173, 11.096], [0.074, 5.588, 10.67], [8.926, 6.031, 7.931], [8.643, 1.626, 8.868], [3.774, 10.405, 6.646], [5.621, 1.9, 10.616], [6.991, 4.299, 11.076], [4.245, 7.67, 7.878], [7.83, 5.786, 5.566], [5.425, 8.419, 10.326], [1.404, 4.589, 6.43], [1.73, 7.729, 13.285], [2.435, 9.079, 16.486], [8.938, 6.659, 6.42], [8.978, 0.225, 6.648], [0.242, 3.766, 12.493], [2.813, 1.052, 8.727], [2.14, 7.347, 10.715], [2.618, 2.39, 9.685], [0.18, 1.17, 12.729], [4.144, 5.261, 11.102], [5.506, 4.538, 11.721], [8.029, 9.513, 7.206], [3.346, 7.078, 19.612], [9.463, 1.473, 23.415], [4.215, 9.306, 22.314], [0.717, 7.867, 23.839], [5.964, 1.471, 23.416], [4.202, 6.371, 16.815], [9.463, 6.722, 23.414], [2.559, 5.321, 17.593], [2.465, 8.19, 22.022], [7.713, 9.309, 22.318], [2.465, 6.719, 23.411], [4.2, 2.481, 16.518], [0.711, 5.426, 23.781], [0.714, 4.056, 22.313], [7.458, 7.231, 16.922], [7.709, 5.429, 23.788], [0.693, 2.007, 18.995], [8.319, 7.699, 15.036], [7.715, 2.621, 23.841], [9.516, 2.982, 18.252], [5.965, 2.942, 22.026], [7.329, 1.605, 19.591], [7.716, 7.87, 23.842], [4.214, 7.867, 23.84], [7.713, 4.059, 22.316], [1.911, 8.628, 17.927], [2.493, 9.154, 19.696], [6.083, 0.032, 19.691], [7.499, 4.238, 20.071], [2.464, 2.939, 22.021], [4.212, 2.618, 23.84], [9.354, 8.096, 19.646], [7.709, 0.18, 23.79], [9.452, 0.22, 21.831], [4.715, 1.59, 19.067], [2.279, 0.591, 19.053], [0.717, 2.618, 23.839], [2.46, 0.215, 21.829], [2.147, 5.488, 19.533], [3.251, 7.857, 15.86], [6.579, 3.506, 14.331], [7.49, 9.683, 14.431], [1.83, 2.402, 17.474], [0.587, 9.054, 20.253], [5.633, 7.462, 17.887], [0.715, 9.306, 22.313], [9.463, 8.194, 22.026], [5.96, 0.219, 21.83], [0.711, 0.177, 23.783], [4.214, 4.057, 22.313], [2.461, 5.465, 21.829], [9.211, 8.429, 17.666], [6.221, 8.793, 15.742], [5.964, 6.719, 23.415], [5.958, 5.468, 21.828], [5.863, 3.28, 19.27], [4.039, 4.934, 15.416], [7.902, 6.729, 19.354], [4.215, 0.176, 23.786], [7.707, 9.29, 20.156], [5.965, 8.192, 22.027], [4.261, 4.343, 20.184], [9.452, 5.469, 21.829], [5.7, 3.853, 16.068], [9.115, 4.949, 18.974], [9.464, 2.943, 22.026], [2.464, 1.47, 23.413], [8.154, 1.407, 17.728], [4.214, 5.425, 23.784], [4.446, 9.397, 20.191], [6.894, 2.909, 17.385], [0.176, 6.33, 19.385], [6.286, 5.93, 15.799], [6.304, 7.038, 12.484], [2.103, 2.63, 13.834], [7.34, 5.866, 13.826], [9.61, 6.121, 13.162], [0.942, 9.446, 15.821], [2.448, 3.566, 15.711], [10.413, 7.924, 14.159], [3.396, 1.424, 17.821], [8.708, 0.148, 16.067], [8.62, 5.568, 17.198], [3.647, 6.079, 12.399], [5.406, 10.247, 16.271], [0.883, 3.804, 20.032], [5.576, 6.469, 19.845], [10.029, 9.821, 16.913], [5.365, 4.846, 18.001], [10.022, 0.472, 18.269], [6.446, 1.871, 13.637], [6.44, 0.058, 17.694]]}, "structure_after_r2SCAN": {"cell_angstrom": [10.5, 10.5, 29.0], "elements": "Si O O O O O O Si O Si O O Si O Si Si O O O O O O O Si O Si Si Si O Si O O Si O Si O O O Si Si O O O O O O Si Si O O O O O O Si Si O O O O O Si Si O O O O Si O Si O Si O Hf Hf O Hf Hf Hf O O Hf Hf O O Hf Hf O Hf O O O O O O O Hf O Hf Hf O O O Hf O O O O O O Hf O O Hf O O O Hf O O O Hf O O O Hf O Hf O O O O O O O Hf Hf O Hf Hf O O O O O O O Eu O O Eu Eu Al O O O Al O Eu Al O O Al O", "tags": "00010101010100010110011010101001110000010110100111100011001011001011111012222121222122121121212221111221221122111111122222211221112121211221211111111111111111111111", "positions_angstrom": [[4.192, 7.309, 6.28], [10.113, 2.678, 6.956], [5.676, 0.878, 5.158], [4.156, 2.635, 10.048], [7.445, 2.252, 6.663], [5.693, 0.69, 14.924], [2.158, 2.069, 6.434], [5.455, 8.438, 11.942], [2.629, 6.923, 6.052], [9.784, 4.95, 12.043], [1.363, 6.406, 8.381], [2.62, 4.827, 10.44], [7.486, 5.762, 8.614], [6.693, 7.176, 8.501], [5.198, 10.013, 5.977], [7.88, 0.389, 9.646], [8.448, 8.192, 6.413], [7.579, 5.418, 10.143], [8.2, 4.25, 12.118], [10.499, 6.681, 6.013], [5.989, 3.708, 5.29], [6.298, 9.582, 12.699], [3.87, 8.614, 12.353], [3.377, 1.341, 7.23], [3.182, 10.322, 16.648], [1.363, 6.176, 6.753], [1.056, 2.35, 12.508], [5.959, 2.256, 6.04], [9.081, 9.543, 13.373], [1.162, 3.162, 7.116], [6.44, 9.789, 6.998], [6.748, 2.948, 10.223], [1.474, 5.985, 9.979], [6.247, 0.619, 9.773], [8.837, 1.728, 7.261], [5.156, 6.067, 5.92], [8.263, 9.516, 8.816], [6.666, 4.734, 7.66], [5.213, 7.354, 9.118], [2.712, 7.497, 12.2], [4.788, 8.552, 5.374], [5.392, 1.715, 12.129], [4.736, 5.98, 9.805], [4.737, 2.256, 7.14], [8.56, 0.297, 11.091], [1.644, 3.34, 8.672], [6.424, 5.077, 6.066], [9.005, 0.493, 12.607], [7.838, 1.182, 13.506], [1.745, 2.125, 11.053], [0.021, 5.537, 10.687], [8.926, 6.031, 7.931], [8.643, 1.626, 8.868], [3.774, 10.405, 6.646], [5.54, 1.886, 10.554], [6.94, 4.272, 11.05], [4.245, 7.67, 7.878], [7.83, 5.786, 5.566], [5.355, 8.456, 10.299], [1.404, 4.589, 6.43], [1.536, 7.719, 13.229], [2.032, 9.085, 16.468], [8.938, 6.659, 6.42], [8.978, 0.225, 6.648], [0.236, 3.773, 12.572], [2.813, 1.052, 8.727], [2.04, 7.341, 10.697], [2.562, 2.374, 9.686], [-0.064, 1.194, 12.692], [4.094, 5.28, 11.108], [5.473, 4.559, 11.735], [8.029, 9.513, 7.206], [2.757, 7.016, 19.701], [8.845, 1.366, 23.355], [3.597, 9.2, 22.254], [0.098, 7.761, 23.778], [5.346, 1.364, 23.356], [3.696, 6.359, 16.744], [8.845, 6.616, 23.354], [2.082, 5.375, 17.558], [1.847, 8.083, 21.962], [7.094, 9.202, 22.257], [1.846, 6.612, 23.351], [3.728, 2.496, 16.496], [0.092, 5.32, 23.721], [0.096, 3.949, 22.252], [6.999, 7.188, 16.881], [7.091, 5.322, 23.727], [0.193, 1.988, 18.92], [7.99, 7.668, 15.048], [7.097, 2.515, 23.781], [8.99, 2.94, 18.223], [5.346, 2.835, 21.966], [6.768, 1.54, 19.594], [7.097, 7.764, 23.782], [3.595, 7.761, 23.78], [7.094, 3.952, 22.255], [1.602, 8.507, 17.894], [1.927, 9.118, 19.672], [5.509, -0.011, 19.639], [6.929, 4.175, 20.028], [1.846, 2.832, 21.96], [3.594, 2.512, 23.78], [8.802, 8.003, 19.627], [7.091, 0.073, 23.73], [8.834, 0.113, 21.77], [4.177, 1.554, 19.035], [1.744, 0.532, 18.955], [0.098, 2.511, 23.779], [1.841, 0.108, 21.769], [1.661, 5.399, 19.511], [2.776, 7.862, 15.75], [6.231, 3.452, 14.37], [7.203, 9.65, 14.459], [1.339, 2.398, 17.421], [0.015, 8.966, 20.193], [5.106, 7.452, 17.784], [0.096, 9.199, 22.253], [8.844, 8.087, 21.966], [5.341, 0.112, 21.77], [0.092, 0.07, 23.722], [3.596, 3.95, 22.253], [1.842, 5.358, 21.768], [8.737, 8.414, 17.675], [5.869, 8.756, 15.709], [5.346, 6.613, 23.354], [5.34, 5.361, 21.768], [5.29, 3.271, 19.218], [3.601, 4.929, 15.364], [7.366, 6.653, 19.211], [3.596, 0.07, 23.725], [7.067, 9.149, 20.119], [5.347, 8.086, 21.966], [3.602, 4.264, 20.105], [8.833, 5.362, 21.769], [5.246, 3.851, 16.039], [8.577, 4.895, 18.919], [8.845, 2.837, 21.966], [1.846, 1.363, 23.353], [7.629, 1.385, 17.766], [3.595, 5.319, 23.724], [3.879, 9.326, 20.139], [6.368, 2.876, 17.394], [-0.394, 6.247, 19.363], [5.894, 5.873, 15.765], [6.167, 7.075, 12.455], [2.008, 2.396, 13.78], [7.104, 5.776, 13.816], [9.469, 6.047, 13.194], [0.516, 9.508, 15.914], [1.951, 3.55, 15.592], [10.21, 7.894, 14.209], [2.899, 1.404, 17.752], [8.251, 0.147, 16.103], [8.206, 5.52, 17.12], [3.542, 6.083, 12.401], [5.001, 10.2, 16.202], [0.329, 3.737, 19.999], [5.035, 6.571, 19.825], [9.551, 9.821, 16.955], [4.839, 4.837, 17.957], [9.497, 0.453, 18.319], [6.184, 1.829, 13.645], [5.938, 0.017, 17.676]]}, "run_times": ["melt and quench of 2 cells with the learned potential PET-MAD, 64 runs (164 atoms): 2,429 to 6,359 s each on 4 vCPUs (AMD EPYC, Intel Xeon).", "r²SCAN relaxation in VASP, 128 runs (164 atoms): 1,006 to 4,947 s each on 16 vCPUs (AMD EPYC, Intel Xeon).", "HSE06 single point in VASP, 4 runs (164 atoms): 1,212 to 1,855 s each on 16 vCPUs (AMD EPYC)."]}